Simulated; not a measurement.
{"formula": "PuCCl", "space_group": "C2/m", "property": "relaxed structure and formation energy", "method": {"name": "r²SCAN+rVV10", "program": "dft", "known_error": "On compounds of Pa to Cm in our tests, with or without rVV10, it missed over 50 measured formation enthalpies by 0.07 to 0.08 eV per atom and 147 volumes by 2.2% on average."}, "notes": ["A learned potential took the relaxation's first steps, and DFT finished it. No distortion of lower symmetry was looked for, except any that an order of spins or orbitals brings, so the crystal may be unstable against one.", "The values with spin–orbit coupling rest on a further run, with no atom moved and the spins started along c. All the others leave it out. With Pa to Cm we haven't tested the coupling's effect on the formation energy against measurement, and it can differ much between functionals and between programs.", "The hull is built from a list of measured and predicted phases of these elements, in the same method. Most of those were relaxed by a learned potential and then loosely by DFT, which in a few left the potential's cell as it was.", "In our tests the cohesive energies of Th to Cm missed by up to 1 eV per atom.", "The density takes Pu's mass number as 244.", "Our list of phases has no other structure of this formula, so none was compared.", "A partly filled 5f shell has several states in r²SCAN, and a calculation can end in one that is up to 0.1 eV per atom above the lowest, with another gap and another ranking of the magnetic orders. In our tests, r²SCAN's volumes for metals with moments on plutonium ran from 6% too small to 10% too large.", "The moments on plutonium are the spins alone, without the orbital moment, which opposes the spin and is usually as large or larger. The real moments on plutonium, and their order, may be quite different, and in many such metals they vanish. With five 5f electrons plutonium's real moment is about 1 μB at most, and with six it is zero, so a larger spin here doesn't mean a larger real moment.", "Plutonium has no stable isotope, so this crystal is radioactive.", "Its two gaps alone don't show whether spin–orbit coupling has inverted the bands.", "Without a U, r²SCAN+rVV10 can turn an insulating oxide or halide with moments into a metal.", "r²SCAN+rVV10 can give a metal moments that are too large, or that the real one lacks, and can choose the wrong order."], "caution": "Some of these results are doubtful; see the notes after them.", "values": {"formation_energy_eV_per_atom": -1.338, "energy_above_hull_meV_per_atom": 0, "cohesive_energy_eV_per_atom": 5.58, "band_gap_eV": 0.0, "states_at_fermi_level_per_eV_per_atom": 0.18, "unenhanced_sommerfeld_coefficient_mJ_per_K2_per_mol_of_atoms": 0.42, "density_g_per_cm3": 8.05, "volume_Å3_per_atom": 20.06, "magnetic_order": "antiferromagnetic", "kind_of_order_is_decided_in_this_method": true, "net_moment_μB_per_formula_unit": 0.0, "formation_energy_with_spin_orbit_eV_per_atom": -1.34, "band_gap_with_spin_orbit_eV": 0.11, "dimensions_of_bonding": 2, "is_polar": false, "nearest_neighbours_Å": {"C–C": 1.34, "Pu–C": 2.32, "Pu–Cl": 2.8}, "neighbours": {"Pu": "5 C (1 at 2.32, 2 at 2.58 and 2 at 2.68 Å) and 3 Cl (2 at 2.80 and 1 at 2.91 Å)", "C": "1 C at 1.34 Å and 5 Pu (1 at 2.32, 2 at 2.58 and 2 at 2.68 Å)", "Cl": "3 Pu (2 at 2.80 and 1 at 2.91 Å)"}, "shortest_distances_of_other_pairs_Å": {"Pu–Pu": 3.52}, "lowest_mixture_of_other_formulas": [{"formula": "Pu4C2Cl5", "space_group": "Immm", "share_of_atoms": 0.733, "formation_energy_eV_per_atom": -1.748, "structure_is_from": "Alexandria"}, {"formula": "PuC2", "space_group": "C2/m", "share_of_atoms": 0.2, "formation_energy_eV_per_atom": -0.26, "structure_is_from": "the Materials Project"}, {"formula": "C", "share_of_atoms": 0.067}], "energy_above_that_mixture_meV_per_atom": -3}, "structure": {"cell": {"a": 6.901, "b": 3.676, "c": 9.511, "beta": 94.16}, "sites": [["Pu", "4i", 0.1437, 0, 0.1606], ["C", "4i", 0.4262, 0, 0.042], ["Cl", "4i", 0.1718, 0, 0.6528]], "relaxed_in": "r²SCAN+rVV10", "before_relaxation": {"source": "a calculated one from the Alexandria database", "space_group": "C2/m", "cell": {"a": 6.967, "b": 3.774, "c": 9.989, "beta": 94.41}, "sites": [["Pu", "4i", 0.1399, 0, 0.1468], ["C", "4i", 0.4208, 0, 0.0355], ["Cl", "4i", 0.1765, 0, 0.6802]]}}, "notes_on_the_results": {"notes": ["The states at the Fermi level are averaged over about 0.1 eV. Its bands overlap so little that this average may be what gives it most of them, so they and the Sommerfeld coefficient are only rough.", "Through its 5 C and 3 Cl, Pu shares faces with 3 Pu, and edges with 8 Pu.", "The strongest bonds, judged by their lengths, form layers, and the shortest contact between those is Cl–Cl at 3.61 Å.", "The formation energy is relative to distorted δ-Pu (not its usual form, antiferromagnetic in r²SCAN+rVV10, unlike the real metal), graphite and Cl₂ molecules.", "Any gap is under 0.05 eV, as the valence and conduction bands touch or nearly do. They are at most 0.01 eV apart. DFT can miss strong correlation in the 5f bands of plutonium, so the real states at the Fermi level may be quite different."]}, "run_times": {"relaxation_and_ground_state": ["The learned potential PET-OMat, first guess at the structure, which DFT may not use (6 atoms): 7 s on 4 vCPUs (Intel Xeon).", "r²SCAN+rVV10 single point (6 atoms, 72 k-points, spin-polarised): 47 s on 4 vCPUs (Intel Xeon).", "r²SCAN+rVV10 single point, 15 runs (spin-polarised, light settings): from 20 s (12 atoms, 160 k-points) to 2.3 min (12 atoms, 144 k-points) on 16 vCPUs, summing to 12 min.", "r²SCAN+rVV10 relaxation, 8 runs (spin-polarised): from 52 s (12 atoms, 392 k-points, 2 steps) to 9.2 min (6 atoms, 784 k-points, 10 steps) on 16 vCPUs, summing to 33 min.", "r²SCAN+rVV10 single point with band energies, 2 runs (6 atoms, 784 k-points, spin-polarised): 77 s (bands at 501 k-points) and 2.2 min (bands at 28 k-points) on 16 vCPUs.", "r²SCAN+rVV10 single point with density of states (6 atoms, 144 k-points, 1,152-point k-mesh for the density of states, spin-polarised): 44 s on 16 vCPUs (AMD EPYC).", "r²SCAN+rVV10+SOC single point with density of states (6 atoms, 144 k-points, 1,152-point k-mesh for the density of states): 3.2 min on 16 vCPUs (Intel Xeon).", "r²SCAN+rVV10+SOC single point with band energies, 2 runs (6 atoms, 144 k-points): 2.0 min (bands at 13 k-points) and 4.7 min (with a search for the band edges over many further k-points) on 16 vCPUs (Intel Xeon).", "Together these used 16 vCPU-hours."]}}